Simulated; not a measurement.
{"formula": "YMn9Fe3", "space_group": "C2/m", "property": "plasma frequency and Fermi velocity", "method": {"name": "r²SCAN", "program": "The DFT code and BoltzTraP2 26.3.1", "known_error": "In our tests on 28 metals, its plasma frequencies missed the measured ones by 13% in the median and were mostly too high, most of all in the magnets Fe and FeSn, at 1.7 and 2.6 times the measured."}, "notes": ["BoltzTraP2 interpolated the bands from 870 irreducible k-points. The sums over the Fermi surface are at 300 K, without spin–orbit coupling. The plasma frequency is Drude's, unscreened. All electrons are taken to have one mean free path λ, which isn't calculated. Correlations that make electrons heavier are left out.", "These are the figures of the magnetic order that is given, and can change much with that order.", "The remaining notes are on the crystal's structure and ground state.", "r²SCAN puts the magnetic metals Cr, Fe and Co too low in energy beside many of their compounds, so one that has been made can seem unstable, most of all where that element is among its competing phases.", "A non-collinear magnetic order, of which none was calculated, may be lower.", "r²SCAN can give a metal moments that are too large, or that the real one lacks, and can choose the wrong order.", "r²SCAN's large moments on Mn made several metals' volumes over 5% too large in our tests."], "caution": "The crystal's structure or ground state is in some doubt; see the notes after the results.", "values": {"plasma_frequency_eV": 2.28, "rms_fermi_velocity_1e5_m_per_s": 2.18, "resistivity_times_mean_free_path_1e-16_ohm_m2": 22.7, "lowest_plasma_frequency_eV": 1.93, "highest_plasma_frequency_eV": 2.79, "resistivity_times_mean_free_path_along_best_axis_1e-16_ohm_m2": 16.0, "resistivity_times_mean_free_path_along_worst_axis_1e-16_ohm_m2": 28.9, "spin_polarisation_of_current_percent": 17}, "structure": {"cell": {"a": 4.787, "b": 12.633, "c": 6.691, "beta": 110.66}, "sites": [["Y", "2a", 0, 0, 0], ["Mn", "2d", 0, 0.5, 0.5], ["Mn", "8j", 0.1113, 0.3825, 0.2293], ["Mn", "8j", 0.1649, 0.1792, 0.348], ["Fe", "2c", 0, 0, 0.5], ["Fe", "4e", 0.25, 0.25, 0]], "relaxed_in": "r²SCAN", "starting_structure": "a calculated one from the Alexandria database"}, "ground_state": {"method": "r²SCAN", "program": "dft", "energy_above_hull_meV_per_atom": 74, "magnetic_order": "ferrimagnetic", "kind_of_order_is_decided_in_this_method": false}, "notes_on_the_results": {"notes": ["The plasma frequency is 2.79 eV at 5° from a, 2.00 at 5° from the normal to the ab plane and 1.93 along b, with a root mean square of 2.28.", "The resistivity times λ is 16.0 × 10⁻¹⁶ Ω m² at 2° from a, 28.4 at 2° from the normal to the ab plane and 28.9 along b, with a harmonic mean of 22.7.", "The mean plasma frequency is 1.74 eV for the majority spin and 1.47 eV for the minority spin, which add in squares. In these sums the two spins have 0.34 and 0.27 states per eV and atom, with root-mean-square velocities of 2.23 and 2.12 × 10⁵ m/s. With one relaxation time, the current's spin polarisation is 17%, in favour of the majority spin.", "The remaining notes are on the crystal's structure and ground state.", "The magnetic order is undecided, since the lowest states are too close to rank with confidence."]}, "run_times": {"this_property": ["r²SCAN single point with band energies, 6 runs (13 atoms, 600 k-points, spin-polarised): from 81 s (bands at 340 k-points) to 2.0 min (bands at 320 k-points) on 16 vCPUs (Intel Xeon), summing to 10 min.", "BoltzTraP2, band interpolation and Boltzmann transport, 3 runs (13 atoms, 17 bands): from 5 s (124 irreducible k-points) to 8 s (870 irreducible k-points) on 4 vCPUs (AMD EPYC), summing to 19 s.", "Together these used 2.7 vCPU-hours."]}}